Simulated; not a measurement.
{"formula": "Ba3SeO6", "space_group": "R-3", "property": "relaxed structure and formation energy", "method": {"name": "r²SCAN", "program": "dft", "known_error": "On oxides and halides in our tests, it missed measured formation enthalpies by 0.07 eV per atom and volumes by 1% on average. Its competing phases and elements may have used one too. Put on one zero, their energies agreed within 0.13 meV per atom in nine of ten, but about one magnetic run in fifty ended in another state."}, "notes": ["A learned potential took the relaxation's first steps, and DFT finished it. No distortion of lower symmetry was looked for, except any that an order of spins or orbitals brings, so the crystal may be unstable against one.", "The hull is built from a list of measured and predicted phases of these elements, in the same method. Most of those were relaxed by a learned potential and then loosely by DFT, which in a few left the potential's cell as it was.", "A label such as Ba1 counts that element's sites, in the structure's order.", "The formation energy is relative to bcc Ba, trigonal Se and O₂ molecules.", "Our list of phases has no other structure of this formula, so none was compared.", "The gap in r²SCAN is typically 20 to 30% too narrow, by our tests."], "structure": {"cell": {"a": 6.13, "c": 14.603}, "sites": [["Ba", "3a", 0, 0, 0], ["Ba", "6c", 0, 0, 0.2531], ["Se", "3b", 0, 0, 0.5], ["O", "18f", 0.0591, 0.4831, 0.2385]], "relaxed_in": "r²SCAN", "before_relaxation": {"source": "a calculated one, made by putting other elements into a structure from the Materials Project or the Crystallography Open Database and relaxing it with the learned potential PET-OMat", "space_group": "R-3", "cell": {"a": 6.209, "c": 14.836}, "sites": [["Ba", "3a", 0, 0, 0], ["Ba", "6c", 0, 0, 0.254], ["Se", "3b", 0, 0, 0.5], ["O", "18f", 0.059, 0.478, 0.2387]]}}, "values": {"formation_energy_eV_per_atom": -2.226, "energy_above_hull_meV_per_atom": 2, "cohesive_energy_eV_per_atom": 4.79, "band_gap_eV": 3.48, "gap_is_direct": true, "least_direct_gap_eV": 3.48, "density_g_per_cm3": 6.15, "volume_Å3_per_atom": 15.84, "magnetic_order": "none", "dimensions_of_bonding": 3, "is_polar": false, "nearest_neighbours_Å": {"Se–O": 1.82, "Ba–O": 2.52}, "neighbours": {"Ba1": "6 O at 2.52 Å [BaO₆ octahedron]", "Ba2": "12 O at 2.81 to 3.37 Å [distorted BaO₁₂ cuboctahedron]", "Se": "6 O at 1.82 Å [SeO₆ octahedron]", "O": "1 Se at 1.82 Å and 5 Ba at 2.52 to 3.37 Å"}, "shortest_distances_of_other_pairs_Å": {"Ba–Se": 3.61, "Ba–Ba": 3.7}, "lowest_mixture_of_other_formulas": [{"formula": "BaSeO4", "space_group": "Pnma", "share_of_atoms": 0.6, "formation_energy_eV_per_atom": -1.875, "structure_is_from": "the Materials Project"}, {"formula": "BaO", "space_group": "Fm-3m", "share_of_atoms": 0.4, "formation_energy_eV_per_atom": -2.759, "structure_is_from": "the Materials Project"}], "energy_above_that_mixture_meV_per_atom": 2}, "notes_on_the_results": {"notes": ["Through its 6 O, Ba1 shares faces with 8 Ba, and corners with 6 Se. Through its 12 O, Ba2 shares faces with 10 Ba and 4 Se, and corners with 12 Ba. Through its 6 O, Se shares faces with 8 Ba, and corners with 6 Ba.", "The relaxed crystal is itself among the listed phases, one from Alexandria.", "No moments survive from a start with parallel spins.", "The band gap is direct, at the zone-boundary point k = (0, 0.5, 1). Here k is in the reciprocal axes of the conventional cell."]}, "run_times": {"relaxation_and_ground_state": ["The learned potential PET-MAD, first guess at the structure, which DFT may not use (10 atoms): 14 s on 4 vCPUs (AMD EPYC).", "r²SCAN single point, 2 runs (10 atoms): 5 s (4×4×4 k-mesh, spin-polarised) and 31 s (6×6×6 k-mesh) on 4 vCPUs (Intel Xeon).", "r²SCAN relaxation (10 atoms, 4×4×4 k-mesh, 4 steps): 11 s on 4 vCPUs (Intel Xeon Platinum 8375C).", "r²SCAN single point with band energies, 2 runs (10 atoms, 4×4×4 k-mesh): 10 s (bands at 80 k-points) and 15 s (bands at 38 k-points) on 4 vCPUs (Intel Xeon).", "Together these used 5.7 vCPU-minutes."]}}